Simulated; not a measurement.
{"formula": "CuZn5", "space_group": "Cm", "property": "optical response and colour of a metal", "method": {"name": "r²SCAN", "program": "dft", "known_error": "In our tests on 21 metals, its reflectance near 633 nm missed the measured one by 4 percentage points in the median, but by 19 to 28 in copper, TiN and AuAl₂, and in an earlier test by 38 in VN."}, "notes": ["The spectrum is that of independent particles, without local fields or spin–orbit coupling. The free electrons' damping isn't calculated, but taken as 0.1 eV. The transitions between bands are smeared by 0.1 eV, and their lifetimes, which would smooth peaks and dips, are left out.", "A reflectance is a flat surface's at normal incidence, and the colour is that of its mirror reflection in daylight. They and ε are means over polarisations. The film is free-standing and has that mean ε, and the sunlight is AM1.5G. The sphere is far smaller than the wavelength, and a value for a range is a mean over photon energy.", "The lowest plasmon is taken as the first energy at which ε₁ rises through zero with an ε₂ under 2, or under 5 if that zero is sharp. The strongest peak of energy loss can lie far higher. Over 8 eV ε₁ often grazes zero, so the plasmon can be many eV wide, and another zero could have counted. Its energy hasn't been tested against measurement."], "caution": "The crystal's structure or ground state is in some doubt; see the notes after the results.", "values": {"unscreened_plasma_energy_of_free_electrons_eV": 8.33, "least_unscreened_plasma_energy_over_polarisations_eV": 8.09, "polarisation_of_plasmon_and_onset": "none, as they are those of the mean ε", "lowest_plasmon_eV": 12.43, "interband_onset_eV": null, "reflectance_percent": {"450 nm": 75, "550 nm": 69, "633 nm": 66, "650 nm": 65}, "permittivity_at_633_nm": {"ε1": -2.3, "ε2": 43}, "interband_ε2": {"0.5 eV": 45, "0.75 eV": 13, "1 eV": 5.9, "1.25 eV": 5.8, "1.5 eV": 14, "2 eV": 42, "3 eV": 18, "5 eV": 3.6}, "plasmonic_quality_−ε1/ε2_at_633_nm": 0.05, "colour_CIELAB": {"L*": 87, "a*": 0, "b*": -5, "C*": 5}, "sunlight_absorbed_by_an_opaque_piece_percent": 27, "daylight_through_a_10_nm_film_percent": 9, "width_of_hyperbolic_range_eV": 0.0, "absorption_of_a_small_sphere_in_water_um2_per_um3": {"400 to 700 nm": 6.8, "700 to 1350 nm": 4.8}, "mean_interband_ε2_from_800_to_2500_nm": 13}, "structure": {"cell": {"a": 9.647, "b": 2.725, "c": 6.3, "beta": 103.18}, "sites": [["Cu", "2a", 0, 0, 0], ["Zn", "2a", 0.0574, 0, 0.6163], ["Zn", "2a", 0.3388, 0, 0.6778], ["Zn", "2a", 0.3926, 0, 0.2725], ["Zn", "2a", 0.6668, 0, 0.3311], ["Zn", "2a", 0.7201, 0, 0.9484]], "relaxed_in": "r²SCAN", "starting_structure": "a calculated one from the Alexandria database"}, "ground_state": {"method": "r²SCAN", "program": "dft", "energy_above_hull_meV_per_atom": 5, "magnetic_order": "none"}, "notes_on_the_results": {"notes": ["The free electrons' plasma energy is 8.33 eV (8.5 at 37° from c, 8.4 along b and 8.1 at 23° from a). The mean ε₁ first rises through zero at 1.45 eV, but with an ε₂ of 13 that is too damped to count as a plasmon. The lowest zero that is sharp, or has little loss, is the plasmon at 12.43 eV.", "Up to 8 eV, the mean ε₂ of the transitions between bands has a local peak of 42 at 2.0 eV. It is already over 1 at 0.3 eV, the lowest energy that is looked at, so no onset is given. A clear window, in which it stays under 1 just above the plasmon, is looked for only where the plasmon lies under 5 eV.", "At 633 nm, by axis, ε is −4.4 + 44i at 15° from a, −3.2 + 44i along b and 0.60 + 42i at 28° from c. Depending on the polarisation, the reflectance runs from 65 to 67%, a contrast of 2 points.", "Between 0.5 and 5 eV, a small sphere of it in water absorbs with its most prominent peak at 1.44 eV, where its cross-section for each volume is 12 μm² per μm³ and ε is −7.4 + 8.9i for the polarisation that absorbs most. By 5 eV that cross-section has risen further, to 81. The sphere's plasmon needs ε₁ near −3.5 and a small ε₂.", "From 1.37 eV to 1.51 eV, ε₁ is negative for one polarisation and positive for another, and that is the widest of several such stretches. But to count as hyperbolic it has to be larger in size than ε₂ in both, and no such range is 0.05 eV wide. Within that stretch it comes nearest at 1.47 eV, where ε is −4.4 + 9.5i at 37° from c and 8.0 + 20i at 24° from a.", "The remaining notes are on the crystal's structure and ground state.", "Another structure of this formula, one from OQMD in space group P-62m, lies 5 meV per atom below the crystal."]}, "run_times": {"this_property": ["r²SCAN single point with independent-particle optics (6 atoms, 768 k-points, 384-point k-mesh for the optics, 67 bands, k·p interpolation between the k-points): 2.0 min on 4 vCPUs (AMD EPYC)."]}}